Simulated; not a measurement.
{"formula": "CaIrInSn", "space_group": "Cmc2_1", "property": "optical response and colour of a metal", "method": {"name": "r²SCAN", "program": "dft", "known_error": "In our tests on 21 metals, its reflectance near 633 nm missed the measured one by 4 percentage points in the median, but by 19 to 28 in copper, TiN and AuAl₂, and in an earlier test by 38 in VN."}, "notes": ["The spectrum is that of independent particles, without local fields or spin–orbit coupling. The free electrons' damping isn't calculated, but taken as 0.1 eV. The transitions between bands are smeared by 0.1 eV, and their lifetimes, which would smooth peaks and dips, are left out.", "A reflectance is a flat surface's at normal incidence, and the colour is that of its mirror reflection in daylight. They and ε are means over polarisations. The film is free-standing and has that mean ε, and the sunlight is AM1.5G. The sphere is far smaller than the wavelength, and a value for a range is a mean over photon energy.", "The lowest plasmon is taken as the first energy at which ε₁ rises through zero with an ε₂ under 2, or under 5 if that zero is sharp. The strongest peak of energy loss can lie far higher. Over 8 eV ε₁ often grazes zero, so the plasmon can be many eV wide, and another zero could have counted. Its energy hasn't been tested against measurement."], "values": {"unscreened_plasma_energy_of_free_electrons_eV": 4.49, "least_unscreened_plasma_energy_over_polarisations_eV": 3.28, "polarisation_of_plasmon_and_onset": "along a", "lowest_plasmon_eV": 13.32, "interband_onset_eV": null, "reflectance_percent": {"450 nm": 43, "550 nm": 44, "633 nm": 50, "650 nm": 53}, "permittivity_at_633_nm": {"ε1": -0.15, "ε2": 12}, "interband_ε2": {"0.5 eV": 45, "0.75 eV": 33, "1 eV": 20, "1.25 eV": 18, "1.5 eV": 22, "2 eV": 12, "3 eV": 12, "5 eV": 7.6}, "plasmonic_quality_−ε1/ε2_at_633_nm": 0.01, "colour_CIELAB": {"L*": 73, "a*": 2, "b*": 1, "C*": 3}, "sunlight_absorbed_by_an_opaque_piece_percent": 45, "daylight_through_a_10_nm_film_percent": 34, "width_of_hyperbolic_range_eV": 0.0, "absorption_of_a_small_sphere_in_water_um2_per_um3": {"400 to 700 nm": 19, "700 to 1350 nm": 6.4}, "mean_interband_ε2_from_800_to_2500_nm": 26}, "structure": {"cell": {"a": 4.358, "b": 10.683, "c": 7.665}, "sites": [["Ca", "4a", 0, 0.0669, 0], ["Ir", "4a", 0, 0.2135, 0.495], ["In", "4a", 0, 0.3584, 0.1974], ["Sn", "4a", 0, 0.3484, 0.7967]], "relaxed_in": "r²SCAN", "starting_structure": "a calculated one from the Open Quantum Materials Database"}, "ground_state": {"method": "r²SCAN", "program": "dft", "energy_above_hull_meV_per_atom": 0, "magnetic_order": "none"}, "notes_on_the_results": {"notes": ["The free electrons' plasma energy is 4.49 eV (5.0 along a, 3.3 along b and 5.0 along c). The plasmon is given for light polarised along a, where the crystal conducts best. That polarisation's ε₁ first rises through zero at 1.26 eV, but with an ε₂ of 19 that is too damped to count as a plasmon. The lowest zero that is sharp, or has little loss, is the plasmon at 13.32 eV.", "For light polarised along a, the ε₂ of the transitions between bands is already over 1 at 0.3 eV, the lowest energy that is looked at, so no onset is given. A clear window, in which it stays under 1 just above the plasmon, is looked for only where the plasmon lies under 5 eV.", "At 633 nm, by axis, ε is −5.0 + 8.1i along a, 6.4 + 17i along b and −1.8 + 11i along c. Depending on the polarisation, it reflects 56% along a, 46% along b and 47% along c, a contrast of 9 points by the unrounded values.", "The absorption of a small sphere of it in water has no strong, clear peak between 0.5 and 5 eV, but rises to 62 μm² per μm³ by 5 eV. The sphere's plasmon needs ε₁ near −3.5 and a small ε₂.", "From 2.54 eV to 5.09 eV, ε₁ is negative for one polarisation and positive for another, and that is the widest of several such stretches. But to count as hyperbolic it has to be larger in size than ε₂ in both, and no such range is 0.05 eV wide. Within that stretch it comes nearest at 4.20 eV, where ε is 1.8 + 8.0i along a, −0.47 + 7.0i along b and −2.4 + 11i along c."]}, "run_times": {"this_property": ["r²SCAN single point with independent-particle optics (8 atoms, 320 k-points, 71 empty bands, k·p interpolation between the k-points): 69 min on 4 vCPUs (AMD EPYC)."]}}